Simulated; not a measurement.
{"title": "Al dissolved in Ru", "series": ["Al in elemental metals, on the host's site", "Guests in Ru, on the host's site"], "method": "Plane-wave PAW DFT in our DFT code, in a neutral periodic cell of the ideal crystal, of fixed size, at 0 K, with no zero-point energy or spin–orbit coupling. The learned potential PET-OMat-S 1.0 proposed starting structures, and gives none of the values. r²SCAN relaxed them with quicker settings: a 3×3×2 k-mesh, a smearing of 0.2 eV, coarser grids, larger cores for a host's late metals, and plane waves that fade out around 390 eV. r²SCAN's energies are single points at those structures, on a 6×6×5 mesh (interpolated from a coarser one) with that cutoff at 450 eV and a search for lower electronic and magnetic states, and are extrapolated from a smearing of 0.1 eV to none. PBEsol, RPBE and optB86b-vdW gave single points on the coarse mesh, with spin only where r²SCAN has moments and with those structures stretched to each one's own lattice, and take r²SCAN's correction for the mesh.", "definitions": "A solution energy is that of putting one guest atom in the crystal, and is positive where that costs energy. The guest comes from face-centred cubic Al. A removed host atom joins the host. A relaxation volume is by how much the defect would swell the crystal at a fixed shape (which the bulk modulus also assumes), from the cell's pressure. The strain energy is roughly what that swelling would take off the solution energy, and hasn't been taken off. A route's highest saddle includes the making of any vacancy, and so is its activation energy in equilibrium, along its easiest direction. Routes and sites that aren't listed aren't compared, and may be lower.", "known_errors": "These solution energies haven't been checked against measurements. In metals, solutes' activation energies by vacancies were on average 6% off the measured ones, and their differences 74%. That misses our mark for the differences. In tests, a final mesh 1.6 times as dense moved 9 solution energies by 0.03 eV on average (0.9% of their size, and 0.06 eV at most). Cells of twice the size moved 15 solution energies by 0.05 eV on average (1.4% of their size, and 0.19 eV at most). VASP in our DFT code's place moved 9 solution energies by 0.01 eV on average (0.3% of their size, and 0.03 eV at most).", "host": {"name": "Ru", "structure": "hexagonal close-packed", "space_group": "P6_3/mmc (194)", "r²SCAN lattice constants, Å": [2.704, 2.704, 4.263], "r²SCAN bulk modulus, GPa": 338, "supercell": "96 sites, at least 10.82 Å from their images"}, "sites": {"on the Ru site": {"solution energy, eV": {"r²SCAN": -0.77, "PBEsol": -0.63, "RPBE": -0.71, "optB86b-vdW": -0.64}, "agreement": "r²SCAN, PBEsol, RPBE and optB86b-vdW put it from -0.77 to -0.63 eV, a spread of 18% of r²SCAN's value.", "in r²SCAN": {"guest's nearest atoms' distances, Å": {"Ru": [2.66, 2.66, 2.66, 2.66, 2.66, 2.66, 2.72, 2.72, 2.72, 2.72, 2.72, 2.73]}, "guest's Bader charge, e": 2.06, "guest's Bader volume, Å³": 5.1, "guest's moment, μB": 0.0, "relaxation volume, Å³": 0.6, "those distances in the perfect crystal, Å": {"Ru": [2.64, 2.64, 2.64, 2.64, 2.64, 2.64, 2.7, 2.7, 2.7, 2.7, 2.7, 2.7]}, "guest's distance from the site, Å": 0.0, "largest move of a host atom, Å": 0.02, "strain energy of the fixed cell, eV": 0.0, "atoms around the guest (x y z from it, Å)": "Ru 0.00 1.56 -2.15; Ru 1.35 -0.78 2.16; Ru 1.35 -0.78 -2.16; Ru -1.36 -0.78 -2.15; Ru 0.00 1.56 2.16; Ru -1.36 -0.78 2.16; Ru 1.35 -2.36 0.00; Ru -2.72 0.01 0.00; Ru 2.72 0.01 0.00; Ru -1.37 2.36 0.00; Ru 1.37 2.36 0.00; Ru -1.36 -2.36 0.00"}}}, "compared": {"each route's highest saddle over the guest on its lowest site, eV": {"by vacancies": {"r²SCAN": 4.71, "PBEsol": 4.98, "RPBE": 4.37, "optB86b-vdW": 4.75}}}, "run_times": ["r²SCAN relaxation of the perfect supercell, in our DFT code (96 atoms): 94 s on 16 vCPUs (AMD EPYC).", "r²SCAN single points at the full cutoff, on the fine mesh with a search for lower electronic states, and on the coarse mesh, in our DFT code, 2 runs (96 atoms): 882 to 1,839 s each on 16 vCPUs (AMD EPYC).", "single points in PBEsol, RPBE, optB86b-vdW, in our DFT code, 2 runs (96 atoms): 190 to 304 s each on 8 vCPUs (AMD EPYC).", "relaxations of a reference crystal or molecule in each functional, in our DFT code, 4 runs (2 to 4 atoms): 5 to 13 s each on 8 vCPUs (AMD EPYC).", "a search for single sites' forms with the learned potential PET-OMat-S 1.0, which only proposes structures (96 atoms): 53 s on 4 vCPUs (AMD EPYC).", "r²SCAN relaxations of one site, in our DFT code (96 atoms): 104 s on 8 vCPUs (AMD EPYC)."]}